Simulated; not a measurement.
{"formula": "NaInSe2", "space_group": "R-3m", "property": "Bader charges", "method": {"name": "r²SCAN, with Bader's analysis of the density", "program": "our DFT code", "known_error": "In our tests on over 100 crystals, our DFT code's and VASP's mean charges of an element differed by 0.01 e in the median, and by about 0.3 e at most, in perchlorates, where our DFT code's match a calculation with all the electrons."}, "notes": ["A Bader charge is not an oxidation state: in a salt it's usually smaller, and in an alloy it also counts how the atoms share the space.", "Our own script averages the atoms' charges, and gives any maximum of the density on a bond between two like atoms of a non-metal or metalloid to those atoms.", "The remaining notes are on the crystal's structure and ground state.", "The gap in r²SCAN is typically 20 to 30% too narrow, by our tests."], "values": {"mean_charges_e": {"Na": 0.86, "In": 1.28, "Se": -1.07}, "mean_basin_volumes_Å3": {"Na": 9.8, "In": 16.7, "Se": 34.9}}, "structure": {"cell": {"a": 3.997, "c": 20.886}, "sites": [["Na", "3a", 0, 0, 0], ["In", "3b", 0, 0, 0.5], ["Se", "6c", 0, 0, 0.2405]], "relaxed_in": "r²SCAN", "starting_structure": "a measured one from the Crystallography Open Database"}, "ground_state": {"method": "r²SCAN", "program": "our DFT code", "energy_above_hull_meV_per_atom": 0, "magnetic_order": "none"}, "run_times": {"this_property": ["Our DFT code, r²SCAN single point with Bader charges (4 atoms, 400 k-points): 6 s on 4 vCPUs (AMD EPYC)."]}}